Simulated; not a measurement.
{"fragment": "Ru(acac)(CO)", "formula": "RuC6H7O3", "abbreviations": {"acac": "acetylacetonate, C5H7O2"}, "face": "Ru(10-11)", "about": "Part of a network of reactions for the thermal atomic layer deposition of Ru on itself. The slab was cut from the crystal at rev-vdW-DF2's lattice (a = 2.711, c = 4.276 Å), and is 6.5 Å thick, with its lowest 50% of atoms held. In rev-vdW-DF2 its surface energy is 10% above that of the lowest face that was tried, (0001). In rev-vdW-DF2's tests of this slab with Cl, CO and an adatom, a finer k-mesh than the energies' moved an energy of adsorption by up to 0.02 eV (1.0%), a wider cell (where the site was the same) by 0.008 eV (0.4%), and more held layers by 0.09 eV (4.8%), where the percentages are of those energies' mean size.", "method": "Plane-wave PAW DFT. rev-vdW-DF2 made the structures and vibrations, from starts that learned potentials proposed, and r²SCAN+rVV10, optB88-vdW and RPBE are single points on those structures. optB88-vdW is close kin to rev-vdW-DF2, so their agreement shows little, and RPBE has no dispersion, so it binds large fragments too weakly. A star marks what is adsorbed. Each fragment is alone in its cell on a clean face, where a film that grows is crowded and rough. Energies are electronic, with no zero-point energy unless they say so. The slab is Ru96, with its lowest 48 atoms held, in a cell of 1.59 nm² by 25 Å, with a dipole correction. Its k-mesh is 2×2 shifted for structures and 2×2 shifted for energies, which are extrapolated from a Gaussian smearing of 0.2 eV. Each energy had a search for lower electronic states. rev-vdW-DF2's also tested for a magnet, and the other methods have spin only where it found one. Free molecules and solids were relaxed in rev-vdW-DF2 too, in cells and meshes of their own, and each method has one cutoff for them and the slab. Atoms count as bonded within 1.22 times the sum of their covalent radii plus 0.1 Å, and hollows of different stacking aren't told apart. Wavenumbers are with the slab held still, so by the reduced mass the stretch of a bond to one of its atoms is too low, by up to about half where that atom is much the lighter.", "search": "The learned potential PET-MAD relaxed 112 starts, which were made by docking it at random sites. It then tried 96 changes to the lowest. Another learned potential relaxed 144 more starts. DFT relaxed 4 of the proposed structures.", "known_errors": ["Against 9 binding energies of H, O and small molecules on Ru, Rh and Ir, derived from measurements, the mean absolute error was 0.33 eV (29% of the mean size) in rev-vdW-DF2, 0.49 (43%) in r²SCAN+rVV10, 0.33 (29%) in optB88-vdW and 0.29 (25%) in RPBE. In rev-vdW-DF2, all of them were too strong. RPBE's error is mostly that of NH₃ and two alkanes, which it binds too weakly or not at all. In rev-vdW-DF2, 7 differences between them of over 0.2 eV (0.61 on average) were 25% off, and 100% had the right sign. So rev-vdW-DF2 missed our pass mark (0.2 eV and 25%, with differences under 50% off and 85% right in sign). Trends between faces are barely tested. No measured case had a halogen, a precursor or a large ligand, or was on Mo or a compound.", "In all 26 whole reactions that were checked against tabulated enthalpies (of metal halides, carbonyls and RuO₄), all four methods put the way from the gaseous precursor to the film too far uphill, by a mean 1.6 to 1.9 eV a molecule (47% to 57% of the mean size). Their spread doesn't show this error, and how it's shared among the steps is unknown.", "A random 75 early fragments were searched again, about three times as hard and from another seed. In rev-vdW-DF2 that found a state over 0.1 eV lower (3% of a mean formation energy) in 6 of them, by at most 0.8 eV. The larger ones among them had had about 50 to 65 starts on PET-MAD, where later ones have 112."], "first_starts_that_became_something_else_on_PET-MAD": {"Ru(CH3C(O)CC(CH3)O)(CO)* + H*": 1, "Ru(acac)* + CO*": 1, "RuH(CH3C(O)CC(CH3)O)(CO)*": 1}, "formation_energy_eV": {"reaction": "Ru(solid) + 6 CH4(g) + 3 H2O(g) → Ru(acac)(CO)* + 11.5 H2(g)", "rev-vdW-DF2": 4.56, "r²SCAN+rVV10": 4.97, "optB88-vdW": 4.46, "RPBE": 7.62, "range": "3.16 eV, 58% of their mean size (0.51 eV without RPBE)", "signs": "agree"}, "in_rev-vdW-DF2": {"bonded": "Ru to 4 Ru; C to 1 Ru (×2); O to 1 Ru (×2); C to 3 Ru", "bonds_to_the_slab_Å": {"Ru1–Ru(s)": [2.52, 2.55, 2.67, 2.67], "C6–Ru(s)": [2.15], "O7–Ru(s)": [2.08], "C8–Ru(s)": [2.21], "C16–Ru(s)": [2.16, 2.27, 2.46], "O17–Ru(s)": [2.21]}, "own_bonds_Å": {"C2–C6": 1.52, "Ru1–O7": 2.07, "C6–O7": 1.43, "C6–C8": 1.51, "C8–C10": 1.46, "C10–C11": 1.5, "Ru1–O15": 2.1, "C10–O15": 1.27, "Ru1–C16": 1.95, "C16–O17": 1.24}, "bader_charge_e": -0.96, "bader_charges_e": {"Ru1": 0.62, "C2": 0.03, "C6": 0.35, "O7": -0.96, "C8": -0.21, "C10": 0.78, "C11": -0.0, "O15": -1.08, "C16": 0.41, "O17": -1.07}, "work_function_eV": {"clean": 5.2, "with_it": 4.79}, "d_band_centre_of_the_bonded_atoms_when_clean_eV": -1.38, "largest_move_of_a_slab_atom_Å": 0.15, "wavenumbers_cm-1": "59 91 97 98 117 129 163 171 179 207 247 253 255 276 308 349 359 387 409 440 491 520 549 579 656 764 828 916 963 970 989 1005 1057 1118 1145 1269 1335 1337 1393 1407 1414 1421 1448 1466 2661 2897 2926 2962 2985 3008 3041", "poses_and_their_eV_above_it_on_the_structures_mesh": [["Ru to 4 Ru; C to 1 Ru (×2); O to 1 Ru (×2); C to 3 Ru", 0.0], ["Ru to 4 Ru; C to 1 Ru (×2); C to 2 Ru; H to 1 Ru; O to 2 Ru; C to 3 Ru; O to 1 Ru", 0.06], ["Ru to 4 Ru; C to 1 Ru (×2); O to 2 Ru; C to 3 Ru; O to 1 Ru", 0.14], ["Ru to 4 Ru; C to 1 Ru (×3); O to 1 Ru", 0.41]], "structure_Å": "Ru1 0.00 0.00 1.66; C2 -2.94 2.88 2.80; H3 -2.46 3.86 2.67; H4 -4.02 2.99 2.64; H5 -2.76 2.54 3.84; C6 -2.35 1.87 1.83; O7 -0.94 1.82 1.98; C8 -3.00 0.50 1.83; H9 -4.12 0.59 1.85; C10 -2.57 -0.56 2.74; C11 -3.59 -1.47 3.36; H12 -4.49 -1.57 2.74; H13 -3.15 -2.46 3.55; H14 -3.89 -1.04 4.33; O15 -1.36 -0.70 3.10; C16 1.33 -1.42 1.53; O17 2.20 -2.04 2.16; Ru(s) 1.87 0.21 -0.23; Ru(s) 0.14 -1.90 -0.21; Ru(s) -1.96 -0.31 0.05; Ru(s) -0.08 1.97 0.10; Ru(s) -2.71 2.28 -0.26; Ru(s) 2.80 -2.32 0.06"}, "run_times": ["a search for a fragment's poses with the learned potential PET-MAD (113 atoms): 1,305 s on 16 vCPUs (AMD EPYC).", "relaxations with a learned potential, and not DFT (113 atoms): 38 s on one shared H100.", "rev-vdW-DF2 relaxation of a slab, 5 runs (96 to 113 atoms): 107 to 966 s each on 16 vCPUs (Intel Xeon).", "rev-vdW-DF2 single point on a slab, with a search for lower electronic states, 4 runs (96 to 113 atoms): 45 to 2,219 s each on 16 vCPUs (AMD EPYC, Intel Xeon).", "r²SCAN+rVV10 single point on a slab, with a search for lower electronic states, 2 runs (96 to 113 atoms): 422 to 544 s each on 16 vCPUs (Intel Xeon).", "optB88-vdW single point on a slab, with a search for lower electronic states, 2 runs (96 to 113 atoms): 58 to 67 s each on 16 vCPUs (AMD EPYC).", "RPBE single point on a slab, with a search for lower electronic states, 2 runs (96 to 113 atoms): 39 to 66 s each on 16 vCPUs (AMD EPYC).", "rev-vdW-DF2 force constants of an adsorbate by finite differences in the DFT code, 3 runs (113 atoms): 1,926 to 3,205 s each on 16 vCPUs (AMD EPYC, Intel Xeon)."]}